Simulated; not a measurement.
{"formula": "InAsS3", "space_group": "Pnma", "property": "doping limits", "method": {"name": "r²SCAN+rVV10 supercells of the charged native defects, at one k-point, corrected for their size, and set against HSE06's band edges", "program": "VASP 6.6.1, with our DFT code for the band edges and the permittivity, and pydefect 0.10.1 for the correction", "known_error": "Where two crystals' limits differed by 0.75 eV or more, the one with the lower value had reached the higher measured carrier density in 26 of 26 p-type pairs, mostly against three oxides, and 36 of 47 n-type ones, and in wide gaps the limits can be too hopeful by 0.7 eV or more."}, "notes": ["The limits are from vacancies of In, As and S; interstitial In, As and S; the antisites S on As, S on In, As on In, In on S, As on S and In on As. Net charges are in brackets, with any spin. With its electrons paired, each is taken at its usual charges, or, if it has none, at growing charges of both signs, up to one that is too great for it, and beyond 4 only as far as its ions' full charges lead. Unpaired electrons are tried where one of those states has a level for them. A listed state needn't be the defect's stable one anywhere in the gap, and at a high charge may include carriers that the host traps beside it. The supercell has 60 atoms, and its images lie 9.5 Å apart. There, at one mean-value k-point, away from Γ, VASP relaxed 73 defect structures with PBEsol, and then, with r²SCAN+rVV10, each defect's best at each charge that it held. A relaxation stops, often at its first step in the second functional, once it is predicted to gain under 4 meV more in the first or 8 meV in the second, and that gain is counted. One that runs out of steps may have up to 50 meV left. The size correction (after Kumagai and Oba) uses a static permittivity of 12 to 30 by axis.", "A limit is the Fermi level at which the first of these native defects costs nothing, and says nothing of whether a dopant dissolves or is shallow.", "The remaining notes are on the crystal's structure and ground state.", "The gap in r²SCAN+rVV10 is typically 20 to 30% too narrow, by our tests."], "structure": {"cell": {"a": 9.501, "b": 3.68, "c": 13.216}, "sites": [["In", "4c", 0.1467, 0.25, 0.0414], ["As", "4c", 0.0479, 0.25, 0.634], ["S", "4c", 0.0011, 0.25, 0.8794], ["S", "4c", 0.1583, 0.25, 0.4807], ["S", "4c", 0.3162, 0.25, 0.2001]], "relaxed_in": "r²SCAN+rVV10", "starting_structure": "a guess, made by putting other elements into another crystal's structure, and relaxing or resizing it with learned potentials"}, "values": {"host_band_gap_eV": 1.66, "p_type_limit_above_valence_band_eV": 0.63, "n_type_limit_below_conduction_band_eV": -0.06, "growth_for_these_limits": "the best for each doping"}, "ground_state": {"method": "r²SCAN+rVV10", "program": "our DFT code", "energy_above_hull_meV_per_atom": 43, "magnetic_order": "none"}, "notes_on_the_results": {"notes": ["Aligned by the mean electrostatic potential, HSE06's valence-band top lies 0.32 eV below r²SCAN+rVV10's, and its conduction-band bottom 0.24 eV above r²SCAN+rVV10's, whose gap is 1.10 eV with the supercell's settings. The chemical potentials are bounded by the crystal's competing phases, calculated in our DFT code with r²SCAN+rVV10 at 0 K. Any lower form of its own formula is ignored. These energies put the crystal 43 meV per atom above its competing phases of other formulas, so it is taken as level with them, which narrows the chemical potentials' range or fixes them.", "p-type limit: 0.63 eV, counted from the valence-band top into the gap. With the Fermi level there, interstitial As (3+) costs nothing. This is with chemical potentials, counted from the elements at 0 K, of −1.93 eV for In, −0.43 eV for As and 0.00 eV for S, in equilibrium with elemental S, solid As₂S₃ from the Materials Project and solid In₂S₃ from the Materials Project.", "In that growth, with the Fermi level at the valence-band top, the formation energies, in the order in which the donors would pin it, are −1.89 eV for interstitial As (3+), −0.58 eV for As on In (+, spin 1/2), −1.66 eV for interstitial In (3+), −2.77 eV for interstitial As (5+), −0.99 eV for the S vacancy (2+), −1.78 eV for interstitial As (4+, spin 1/2), −0.84 eV for As on In (2+), −0.64 eV for In on S (3+), −0.51 eV for In on S (4+, spin 1/2), −0.54 eV for In on S (5+), −0.13 eV for interstitial In (2+, spin 1/2), −0.06 eV for S on In (+), 0.20 eV for S on As (+), 0.44 eV for In on S (2+, spin 1/2), 0.81 eV for interstitial In (+) and 1.59 eV for In on S (+). Where a defect costs more at a greater charge, by these energies it never takes that charge with the Fermi level in the gap. Interstitial As (3+) has 3 S at 2.28 Å, and one As atom has moved 0.9 Å away from it.", "n-type limit: −0.06 eV, counted from the conduction-band bottom into the gap, and so inside the band. Only with the Fermi level there would the As vacancy (3−) cost nothing. By HSE06's edges that is too near the edge to tell whether n-type doping is hindered. This is with chemical potentials, counted from the elements at 0 K, of −1.62 eV for In, −0.12 eV for As and −0.21 eV for S, in equilibrium with solid As₂S₃ from the Materials Project, solid In₂S₃ from the Materials Project and solid As₄S₄ from the Materials Project.", "In that growth, with the Fermi level at the conduction-band bottom, the formation energies, in the order in which the acceptors would pin it, are 0.18 eV for the As vacancy (3−), 0.75 eV for the As vacancy (2−, spin 1/2), 0.47 eV for As on S (−), 0.54 eV for In on As (−, spin 1/2), 1.62 eV for the In vacancy (3−), 1.10 eV for interstitial S (2−), 1.15 eV for the In vacancy (2−, spin 1/2), 1.18 eV for In on As (2−), 1.69 eV for the S vacancy (2−), 1.02 eV for the S vacancy (−, spin 1/2), 1.54 eV for interstitial S (−, spin 1/2) and 2.64 eV for In on S (−). Where a defect costs more at a greater charge, by these energies it never takes that charge with the Fermi level in the gap. Around the As vacancy (3−), its 3 nearest S (at first 2.28 to 2.41 Å away) move about 0.3 Å outwards.", "S on In (3+) and S on In (2+) are left out, since each doesn't hold that charge here, and takes electrons from the valence band or from distant atoms. In on S (3−) and In on S (2−) are left out, since each doesn't hold that charge here, and gives electrons to the conduction band or to distant atoms. Whether a defect holds a charge was tested only in PBEsol or r²SCAN, so a state that is left out might be held with the Fermi level between r²SCAN's band edge and HSE06's. The n-type limit lies beyond r²SCAN's own band edge, so such a state could pin the Fermi level sooner. A hole or an electron in a wide orbital that is made of a band's own states is taken to move with that band's edge from r²SCAN to HSE06. The formation energies above include that change, which is 0.48 eV for the S vacancy (2−), 0.48 eV for In on S (−) and 0.48 eV for In on As (2−).", "The remaining notes are on the crystal's structure and ground state.", "An estimate puts this formula's other structure higher. It rests on a stored DFT result in our DFT code's r²SCAN, shifted by a fit to the scale of our DFT code's r²SCAN+rVV10. Only the shift depends on a structure that a learned potential relaxed."]}, "run_times": {"this_property": ["Our DFT code, r²SCAN single point, 2 runs (20 atoms): 17 s (20 k-points) and 25 s (84 k-points) on 4 vCPUs (AMD EPYC).", "Our DFT code, r²SCAN single point with band energies (20 atoms, 20 k-points, bands at 68 k-points): 10 s on 16 vCPUs (AMD EPYC).", "Our DFT code, r²SCAN single point with band energies, 3 runs (20 atoms, 20 k-points): from 14 s (bands at 7 k-points) to 28 s (bands at 18 k-points) on 4 vCPUs (AMD EPYC), summing to 58 s.", "Our DFT code, HSE06 single point with band energies (20 atoms, 32 k-points, bands at 3 k-points): 3.2 min on 32 vCPUs (Intel Xeon).", "Our DFT code, r²SCAN single point with band energies (20 atoms, 48 k-points, bands at 4 k-points): 23 s on 4 vCPUs (Intel Xeon).", "Our DFT code, r²SCAN DFPT Γ-point phonons, permittivity and Born charges with their ground state (20 atoms, 60 k-points, further k-points of its own for the field's response): 4.6 min on 16 vCPUs (Intel Xeon).", "pydefect, finite-size charge corrections, 102 runs: 2 to 5 s each on 4 vCPUs, summing to 4.4 min.", "Its runs, timed or not, include those on the perfect crystal, and any on an element, but not those behind its hull of competing phases."]}}